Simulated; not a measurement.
{"material": "amorphous Si₂₈Sr₂₆Al₂₃Zr₂₃ oxide", "nominal_atomic_percent": {"Al": 8.76, "O": 61.9, "Si": 10.67, "Sr": 9.9, "Zr": 8.76}, "how_its_cells_were_made": "The learned potential PET-MAD-S 1.6 cooled 6 melts of about 100 atoms (starting temperature 3800 to 4400 K) at 84 to 97 K/ps, with its pressure corrected to DFT's, to 45% of their starting temperature, and then to 300 K in a few ps. VASP, in r²SCAN+rVV10 without spin, then relaxed each glass's atoms and volume at 0 K. Springs kept the hot anions from pairing. So fast a quench leaves more disorder than a real glass has, and the composition may really crystallise or unmix.", "cell": "Number 2 of 6. One cell's values scatter about the glass's.", "atoms_in_the_cell": {"Al": 10, "O": 63, "Si": 10, "Sr": 10, "Zr": 9}, "structure": {"method": "A learned potential's quench, last relaxed in r²SCAN+rVV10 by our DFT code.", "cubic_cell_side_angstrom": 11.307, "positions_angstrom": {"Al": [[0.63, 10.77, 8.47], [2.89, 8.88, 9.4], [10.01, 5.13, 9.62], [6.58, 6.09, 2.12], [7.78, 7.97, 3.66], [4.79, 1.68, 1.19], [6.89, 5.55, 9.96], [5.75, 6.67, 7.35], [2.73, 7.07, 6.72], [4.3, 4.5, 5.59]], "O": [[10.63, 2.03, 3.97], [1.82, 7.33, 5.21], [7.52, 10.42, 6.67], [0.05, 0.91, 9.41], [0.9, 2.5, 0.31], [4.04, 8.79, 10.82], [1.99, 9.74, 1.05], [7.32, 6.06, 6.82], [7.69, 4.81, 2.77], [4.87, 5.76, 2.17], [11.28, 4.89, 10.87], [11.18, 8.77, 2.94], [3.64, 3.47, 6.82], [3.51, 4.66, 4.03], [8.54, 1.53, 2.0], [10.78, 6.16, 6.21], [10.69, 7.83, 11.26], [6.5, 6.07, 0.28], [3.02, 1.08, 7.51], [3.9, 9.51, 4.95], [10.84, 6.75, 8.77], [0.43, 6.27, 2.5], [7.84, 9.64, 4.14], [5.56, 6.24, 9.04], [8.41, 10.64, 0.58], [7.68, 1.57, 10.79], [7.17, 9.57, 9.11], [3.56, 0.71, 2.06], [5.1, 10.73, 7.76], [6.09, 8.34, 7.03], [2.18, 10.44, 9.29], [7.99, 1.84, 8.3], [1.39, 10.1, 6.86], [9.43, 3.37, 9.96], [8.87, 3.85, 5.08], [5.95, 0.13, 4.67], [6.42, 6.87, 3.99], [1.8, 5.9, 7.63], [1.15, 2.54, 6.25], [4.55, 9.33, 2.11], [10.24, 4.05, 2.09], [6.79, 3.8, 9.68], [10.87, 4.38, 8.18], [10.62, 8.91, 5.65], [3.27, 8.42, 7.74], [0.38, 11.1, 4.62], [9.09, 7.03, 4.41], [7.67, 7.64, 1.95], [2.84, 7.46, 1.49], [4.29, 6.21, 6.32], [3.04, 0.59, 4.88], [10.93, 9.34, 9.08], [1.66, 7.77, 10.06], [4.9, 3.12, 2.17], [4.36, 1.75, 10.83], [2.84, 4.61, 1.34], [8.57, 6.02, 9.85], [1.95, 3.04, 8.8], [1.62, 2.94, 2.97], [6.16, 0.54, 1.41], [8.52, 0.75, 4.85], [5.94, 4.11, 5.3], [10.56, 11.14, 7.15]], "Si": [[2.4, 2.56, 7.3], [0.02, 10.31, 5.96], [7.43, 10.94, 5.08], [3.4, 8.93, 1.04], [4.01, 4.4, 2.49], [7.68, 0.74, 0.9], [6.4, 9.76, 7.7], [0.23, 5.74, 7.55], [0.07, 7.96, 9.79], [7.97, 2.71, 9.65]], "Sr": [[9.01, 11.07, 9.38], [5.16, 1.89, 8.63], [2.3, 0.61, 11.2], [6.63, 8.98, 0.19], [3.97, 7.34, 3.85], [9.71, 2.14, 6.49], [9.82, 10.92, 3.03], [9.3, 6.01, 1.13], [3.97, 5.98, 11.02], [8.9, 7.86, 7.08]], "Zr": [[3.38, 10.54, 6.59], [1.28, 1.7, 4.4], [0.8, 7.97, 1.44], [4.35, 10.99, 3.57], [0.27, 2.87, 9.83], [0.87, 4.11, 1.55], [7.46, 5.25, 4.98], [9.05, 3.05, 3.24], [11.21, 7.27, 4.45]]}}, "density": {"method": "The volume that VASP's r²SCAN+rVV10 gave after the learned potential's quench.", "known_error": "It was 4% from the measured density (root mean square) in 45 oxide glasses and dense films.", "g_per_cm3": 3.74}, "thermal_conductivity": {"method": "Calculated by the harmonic theory of Allen and Feldman, in r²SCAN+rVV10 without spin, by our plane-wave PAW DFT code. That relaxed the cell's atoms again at its volume, to 0.003 eV/Å, and found its force constants by perturbation theory, at 500 eV and Γ. They were interpolated to 4×4×4 wavevectors, with the long-ranged forces of the Born charges. A mode's diffusivity sums its couplings to the others by the heat flux, and we gave that sum's delta function a Gaussian's standard deviation of 1.2 meV, which is four spacings of the lower half of the modes. The modes have Bose–Einstein statistics, and the structure is frozen at every temperature. Anharmonicity, the long free paths of sound waves, any electrons' heat and a film's interfaces are left out.", "known_error": "It usually reads low, and it failed its check on films. For about 55 bulk oxide glasses at room temperature, it gave a median 0.8 of the measured value, and 0.65 to 1.1 for eight in ten. About a quarter of those were measured as diffusivities, which we multiplied by our own heat capacities. For 19 oxide and nitride films the median was 0.8 too, but that range was 0.5 to 1.6, and it predicted the changes between one laboratory's films no better than assuming none. In–Zn and In–Ga–Zn oxides read 0.45 to 0.75, and no oxide of Hf or Zr could be checked. Other temperatures are nearly unchecked, and the cold values can be much lower still, as Si₃N₄'s was at 100 K.", "at_300_k_w_per_m_k": 0.726, "along_x_y_and_z_at_300_k_w_per_m_k": [0.715, 0.686, 0.778], "by_temperature_w_per_m_k": {"100 K": 0.392, "150 K": 0.524, "200 K": 0.615, "250 K": 0.68, "300 K": 0.726, "400 K": 0.787, "500 K": 0.822, "600 K": 0.844}}, "dielectric_response": {"method": "Perturbation theory in r²SCAN+rVV10 by our DFT code, on a shifted 2×2×2 mesh, with the ions' part from the harmonic modes at Γ. One soft mode can dominate that part in a cell.", "known_error": "These weren't themselves checked against measurements. In 356 oxide cells both constants were a median 2% above those of a method in VASP, whose static constant erred by about 25% against measured oxides. That one was 1.6 to 1.8 times too high for five of nine films with much La or Zr, and only 0.4 to 0.6 of the four highest measured constants, those of Nb₂O₅, SrTa₂O₆, LaLuO₃ and a bismuth borate.", "electronic_dielectric_constant": 3.0, "static_dielectric_constant": 10.4, "mean_born_charges_e": {"Al": 2.71, "O": -1.98, "Si": 3.2, "Sr": 2.48, "Zr": 4.55}}, "run_times": ["r²SCAN+rVV10 relaxation, perturbation theory with a field and Allen–Feldman sums in our DFT code (102 atoms): 485 s on 16 vCPUs (AMD EPYC)."]}